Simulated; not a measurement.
{"formula": "CaAl2O4", "space_group": "P2_1/m", "property": "barrier to an ion's migration", "of": {"ion": "Ca", "charge": 2, "mechanism": "vacancy", "path": "the easiest"}, "method": {"name": "HSE06 in a supercell, on paths from nudged elastic bands in the learned potential PET-MAD", "program": "The DFT code, with UPET 0.3.1 and ASE 3.30 for the paths", "known_error": "In our tests on 21 barriers of charged defects in insulators, nearly all of them vacancies, HSE06 missed the measured one by 0.16 eV on average and was too low in 17, where r²SCAN missed by 0.13 eV."}, "notes": ["The barrier is the least energy, above the lowest form of one isolated vacancy, at which the hops that were found join into an endless path. The energy to make the vacancy, its binding to other defects, and zero-point motion are left out.", "The supercell has 56 atoms and repeats every 8.1 Å, with the crystal's lattice held. The vacancy is made by removing Ca²⁺, against a uniform background charge, so no polaron goes with it. The lattice is r²SCAN's, and HSE06's own could give another barrier. The potential has no notion of charge, so its own energies may be those of another charge.", "The potential's own values and the size corrections come from structures that the learned potential PET-MAD relaxed and DFT didn't. The potential was trained on r²SCAN, and has no notion of charge.", "Each energy has its own size correction, for the strain between the defect and its periodic copies, which the potential finds in a cell of 280 atoms. By a sum over point charges, the charge's interaction with its copies makes the barrier too high by about 0.9 eV divided by the static permittivity, which wasn't calculated.", "HSE06 samples the supercell's whole zone with one special k-point.", "The search follows a limited number of forms and hops, and can miss a lower path.", "Fixed settings of the search for hops, unless a run says otherwise: BFGS relaxes the defect's forms to 0.015 eV/Å or for 150 steps, whichever comes first. A band starts with 5 to 9 images between its ends, and has springs of 1 eV/Å² and the improved tangent. FIRE moves it to 0.3 eV/Å or for 25 steps, and then, with its top image climbing and looser limits for the others, to 0.04 eV/Å or for 80 steps. A band that passes a resting place is split there. A top image that hasn't settled is then moved on its own, by BFGS. A hop is given up if its ends relax to other places, if over 0.12 eV/Å is left on its top image, or if an atom jumps over 2.2 Å between images. In a larger cell BFGS relaxes each form and saddle to 0.01 eV/Å or for 110 steps, with a saddle kept from moving along its band. Any band still running 120 minutes into the search is stopped, and so is any relaxation at 180 minutes.", "Fixed settings of DFT's correction of a hop: it takes up to 10 quasi-Newton steps, which start from the potential's force constants and move no atom over 0.2 Å. They end once the next is predicted to change the energy by under 0.02 eV, or 0.06 after the last that is allowed, and that change is added. A saddle whose first forces reach 0.15 eV/Å (rms) is also tested by a step off it, if any step is left. HSE06 takes its own such steps after the semilocal functional's, from that one's geometry and force constants wherever it has settled the cell.", "The remaining notes are on the crystal's structure and ground state.", "The gap in r²SCAN is typically 20 to 30% too narrow, by our tests."], "values": {"barrier_eV": 1.37, "path_crosses_the_crystal": "along b", "hops_calculated_in_DFT": [{"between": "two Ca sites", "length_Å": 3.76, "direction": "along b", "saddle_above_the_lowest_form_eV": 1.37}, {"between": "two Ca sites", "length_Å": 3.49, "saddle_above_the_lowest_form_eV": 1.41}, {"between": "two Ca sites", "length_Å": 3.51, "saddle_above_the_lowest_form_eV": 1.49}], "neighbours_of_the_moving_ion": {"at_the_limiting_saddle": "4 O at 2.19 to 2.23 Å and 2 Al at 2.82 Å", "nearest_other_atom_there": "O at 2.92 Å", "nearest_O_there_had_they_not_moved": "2.13 to 2.19 Å", "nearest_O_when_it_is_on_its_lattice_site": "7 at 2.33 to 2.47 Å"}, "size_correction_in_the_barrier_eV": -0.07, "by_the_learned_potential_alone": {"barrier_eV": 1.28, "energies_along_the_limiting_hop_without_size_correction_eV": [0.0, 0.63, 1.35, 1.19, 1.03, 1.19, 1.36, 0.64, 0.0], "limiting_hop_bows_by_Å": 0.9}}, "structure": {"cell": {"a": 5.559, "b": 3.761, "c": 7.052, "beta": 101.4}, "sites": [["Ca", "2e", 0.2313, 0.25, 0.4282], ["Al", "2e", 0.3464, 0.25, 0.8712], ["Al", "2e", 0.8442, 0.25, 0.8877], ["O", "2e", 0.0424, 0.25, 0.6969], ["O", "2e", 0.1433, 0.25, 0.0746], ["O", "2e", 0.5568, 0.25, 0.6934], ["O", "2e", 0.6421, 0.25, 0.0715]], "relaxed_in": "r²SCAN", "starting_structure": "a calculated one from the Materials Project"}, "ground_state": {"method": "r²SCAN", "program": "dft", "energy_above_hull_meV_per_atom": 0, "magnetic_order": "none"}, "notes_on_the_results": {"notes": ["In the potential, and before any correction for the cell's size, the limiting hop has a resting place on the way, 0.33 eV below the saddle.", "For comparison, r²SCAN by the DFT code puts the limiting saddle 1.39 eV above the same form of the vacancy, with the same correction for the cell's size, where HSE06 has 1.37.", "On the vacancy and the saddle as r²SCAN had relaxed them, HSE06 found forces of 0.04 and 0.04 eV/Å (rms), so small that the gain from relaxing was only estimated.", "In the supercell the potential has 1.36 eV for the saddle that limits its own easiest path, and on the same structures, with no atom moved, a second potential, PET-OMat, has 1.37 eV."]}, "run_times": {"this_property": ["HSE06 single point, 5 runs: from 8 s (14 atoms, 24 k-points) to 42 s (55 atoms, 1 k-point, charged cell) on 16 vCPUs (AMD EPYC), summing to 2.3 min.", "r²SCAN single point, 9 runs: from 3 s (14 atoms, 24 k-points) to 16 s (55 atoms, 1 k-point, charged cell) on 4 vCPUs (AMD EPYC), summing to 1.8 min.", "The learned potential PET-MAD, relaxations and nudged elastic bands for a vacancy's hops (55 atoms, at least 3 paths, minima and saddles relaxed again with 279 atoms): 3.5 min on 16 vCPUs (Intel Xeon).", "The learned potential PET-MAD, finite-difference Hessian to precondition DFT's steps, 4 runs (55 atoms): 28 to 36 s each on 4 vCPUs (Intel Xeon), summing to 2.1 min.", "Together these used 1.8 vCPU-hours."]}}